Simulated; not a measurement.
{"formula": "Lu2GeO5", "space_group": "Pnma", "property": "lattice thermal conductivity", "of": {"temperature_K": 600}, "method": {"name": "the phonons' Boltzmann equation with three-phonon, four-phonon and isotope scattering, and wave-like tunnelling between branches, on forces from r²SCAN", "program": "The DFT code, phono3py 4.13 and FourPhonon 1.3, with our own scripts for the force constants", "known_error": "In our test of r²SCAN near 300 K on 7 crystals with such strongly damped phonons, it was typically a factor of 1.4 from the measured value, and mostly too low."}, "notes": ["The crystal is taken as perfectly ordered, and any mixing of its elements on one kind of site, as in a solid solution, would usually lower the conductivity, and greatly if their masses differ widely.", "The conductivity is a mean over directions, for the perfect lattice as it is at 0 K, whether or not that survives to this temperature.", "The force constants were fitted to the forces in 46 randomly displaced supercells, with Born charges found by perturbation theory with r²SCAN.", "The strongest bonds set the cubic forces' share, which says little of a loosely held atom.", "The carriers' medians are weighted by the heat that each mode carries, and that of the free path needn't be the product of the other two. These medians follow whichever modes still carry the heat, so more scattering can raise them.", "Branches are counted from the lowest at each wavevector.", "The phonons' mesh has 165 wavevectors, and a listed mode's share of the heat is that of all its equivalent wavevectors together. The modes nearest Γ also stand for the longer waves that the mesh misses, so their shares, and those of the lowest frequencies, depend on the mesh.", "Tunnelling between branches is in the conductivity, and is left out of the shares of the heat and of the medians.", "An element's sites are numbered in the order in which the structure lists them.", "Wavevectors q are in the reciprocal axes of the conventional cell.", "The remaining notes are on the crystal's structure and ground state.", "The gap in r²SCAN is typically 20 to 30% too narrow, by our tests."], "caution": "Some of these results are doubtful; see the notes after them.", "values": {"conductivity_W_per_m_K": 4.5, "conductivity_by_axis_W_per_m_K": {"a": 3.6, "b": 6.0, "c": 3.8}, "isotopically_pure_conductivity_W_per_m_K": 4.5, "conductivity_in_100_nm_grains_W_per_m_K": 3.1, "conductivity_by_axis_within_one_100_nm_grain_W_per_m_K": {"a": 2.4, "b": 4.3, "c": 2.6}, "frequency_below_which_heat_is_carried_in_100_nm_grains_cm-1": {"50%": 66, "90%": 232}, "percent_of_heat_by_the_lowest_three_branches_in_100_nm_grains": 53, "lattice_thermal_diffusivity_mm2_per_s": 1.5, "isochoric_heat_capacity_MJ_per_m3_K": 3.08, "heat_carriers": {"median_free_path_nm": 42, "median_speed_km_per_s": 2.9, "median_lifetime_ps": 11, "percent_of_heat_capacity_that_carries_half_the_heat": 0.42}, "frequency_below_which_heat_is_carried_cm-1": {"50%": 49, "90%": 149}, "percent_of_heat_by_frequency_cm-1": {"0 to 50": 50, "50 to 100": 34, "100 to 150": 6, "150 to 200": 2, "200 to 250": 2, "250 to 300": 1, "300 to 350": 1, "over 350": 4}, "percent_of_heat_by_branch": {"1": 20, "2": 32, "3": 15, "4": 6, "5": 5, "6": 2, "7 to 96": 19}, "modes_that_carry_the_most_heat": [{"branch": 2, "at": "q = (0, 1/11, 0)", "equivalent_wavevectors": 2, "frequency_cm-1": 31, "speed_km_per_s": 3.5, "lifetime_ps": 87, "percent_of_heat": 6.6}, {"branch": 2, "at": "q = (0, 0, 1/3)", "equivalent_wavevectors": 2, "frequency_cm-1": 37, "speed_km_per_s": 3.3, "lifetime_ps": 63, "percent_of_heat": 5.5}, {"branch": 3, "at": "q = (1/5, 0, 0)", "equivalent_wavevectors": 2, "frequency_cm-1": 36, "speed_km_per_s": 5.2, "lifetime_ps": 47, "percent_of_heat": 5.5}, {"branch": 2, "at": "q = (1/5, 1/11, 0)", "equivalent_wavevectors": 4, "frequency_cm-1": 36, "speed_km_per_s": 3.3, "lifetime_ps": 37, "percent_of_heat": 3.9}, {"branch": 2, "at": "q = (1/5, 0, 1/3)", "equivalent_wavevectors": 4, "frequency_cm-1": 42, "speed_km_per_s": 3.2, "lifetime_ps": 28, "percent_of_heat": 3.4}, {"branch": 3, "at": "q = (0, 1/11, 0)", "equivalent_wavevectors": 2, "frequency_cm-1": 47, "speed_km_per_s": 5.4, "lifetime_ps": 16, "percent_of_heat": 2.7}, {"branch": 1, "at": "q = (1/5, 1/11, 0)", "equivalent_wavevectors": 4, "frequency_cm-1": 33, "speed_km_per_s": 2.9, "lifetime_ps": 32, "percent_of_heat": 2.6}, {"branch": 1, "at": "q = (1/5, 0, 1/3)", "equivalent_wavevectors": 4, "frequency_cm-1": 37, "speed_km_per_s": 2.7, "lifetime_ps": 27, "percent_of_heat": 2.4}], "heat_capacity_weighted_anharmonic_linewidth_percent_of_frequency": 4.7, "cubic_forces_at_classical_thermal_displacements_percent_of_harmonic": 20, "four_phonon_percent_of_heat_carrying_phonons_scattering": 6, "tunnelling_percent_of_conductivity": 15}, "structure": {"cell": {"a": 10.075, "b": 3.62, "c": 10.929}, "sites": [["Lu", "4c", 0.1124, 0.25, 0.2208], ["Lu", "4c", 0.136, 0.25, 0.5545], ["Ge", "4c", 0.173, 0.25, 0.8793], ["O", "4c", 0.004, 0.25, 0.8471], ["O", "4c", 0.2242, 0.25, 0.038], ["O", "4c", 0.2544, 0.25, 0.7298], ["O", "4c", 0.2691, 0.25, 0.3815], ["O", "4c", 0.493, 0.25, 0.1061]], "relaxed_in": "r²SCAN", "starting_structure": "a calculated one from the Materials Project"}, "ground_state": {"method": "r²SCAN", "program": "dft", "energy_above_hull_meV_per_atom": 18, "magnetic_order": "none"}, "notes_on_the_results": {"notes": ["The conductivity would be 6% higher without four-phonon scattering, and unchanged in the relaxation-time approximation.", "Our own correction for the longest sound waves, which phono3py's mesh samples poorly, gives 17% of the conductivity.", "The grains' walls are taken to scatter every phonon. The conductivity in grains includes 0.67 W/(m K) of tunnelling, which was calculated again with the walls' scattering added to the modes' widths. The values by axis within one grain include tunnelling.", "Tunnelling isn't calculated again for the mean values without four-phonon scattering and with one isotope of each element, but is held at 0.67 W/(m K).", "By the fitted force constants, the lowest optical mode at Γ is 72 cm⁻¹, with 62% of its kinetic energy on Lu (62% on Lu1), 25% on Ge and 13% on O; and the lowest mode of the waves that double the cell, at q = (0, 0, 1/2), is 44 cm⁻¹, moving the atoms mostly along a, with 71% of its kinetic energy on Lu (37% on Lu1 and 34% on Lu2), 15% on O and 14% on Ge. A mode can be low because its atoms are heavy, so these shares needn't show which atom is held most loosely.", "At 600 K its phonons are strongly damped. Heat then also shifts their frequencies, which is left out, and can change the value by a third or more.", "A separate calculation of its harmonic spectrum, by frozen waves, found no imaginary mode at its own wavevectors.", "The remaining notes are on the crystal's structure and ground state.", "Another structure of this formula, one from the Materials Project in space group P2_1/c, lies 5 meV per atom below the crystal."]}, "run_times": {"this_property": ["Drawing of randomly displaced supercells: 2 s on 4 vCPUs (AMD EPYC).", "r²SCAN single point, 50 runs: from 14 s (160 atoms, 1 k-point) to 76 s (160 atoms, 2×2×2 k-mesh) on 16 vCPUs (AMD EPYC), summing to 26 min.", "r²SCAN DFPT permittivity and Born charges with their ground state (32 atoms, 32 k-points, further k-points of its own for the field's response): 32 s on 16 vCPUs (AMD EPYC).", "phono3py and FourPhonon, phonon Boltzmann transport with three-phonon scattering and randomly sampled four-phonon processes, after a fit of force constants to given forces (32 atoms, 165 three-phonon q-points): 6.0 min on 16 vCPUs (AMD EPYC).", "Together these used 8.7 vCPU-hours."]}}